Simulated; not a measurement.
{"formula": "Au4Zn2AlSn", "space_group": "R-3m", "property": "Mössbauer parameters", "of": {"nucleus": "119Sn"}, "method": {"name": "r²SCAN", "program": "dft", "known_error": "In our tests its isomer shifts missed 27 measured ones by 0.12 mm/s on average, and its splittings were typically a quarter off, and too large for tin(II)."}, "notes": ["The parameters are for atoms at rest. Velocities are for the γ ray of 23.87 keV. The splitting has the sign of eQVzz, for the excited level's tabulated quadrupole moment Q of −132 mb (Stone, IAEA, INDC(NDS)-0833, 2021).", "The isomer shift is against CaSnO₃ or SnO₂, from the density at the nucleus by a straight line that is fitted to the measured shifts of 27 sites. How well it ranks similar crystals hasn't been tested.", "Spin–orbit coupling is left out, which can move the gradients at and beside Au and Sn. In our tests it moved some heavy elements' by next to nothing, and Bi's in Bi₂Se₃ by over half."], "structure": {"cell": {"a": 4.389, "c": 25.818}, "sites": [["Au", "6c", 0, 0, 0.1057], ["Au", "6c", 0, 0, 0.3676], ["Zn", "6c", 0, 0, 0.2569], ["Al", "3a", 0, 0, 0], ["Sn", "3b", 0, 0, 0.5]], "relaxed_in": "r²SCAN", "starting_structure": "a calculated one from the Alexandria database"}, "values": {"sites": {"Sn": {"isomer_shift_mm_per_s": 2.74, "quadrupole_splitting_mm_per_s": -0.92, "Vzz_1e21_V_per_m2": 11.1, "asymmetry": 0, "Vzz_axis": "along c"}}}, "ground_state": {"method": "r²SCAN", "program": "dft", "energy_above_hull_meV_per_atom": 103, "magnetic_order": "none"}, "notes_on_the_results": {"notes": ["By Löwdin's projections, Sn's valence shell holds 1.84 s and 2.92 p electrons, of which the p orbital along the axis of Vzz holds 0.92 electrons, and the two across it 1.00 each on average. These counts move charge from anions to cations, so they compare only between sites with like neighbours, and to about 0.03 electron. In our tests an imbalance of under 0.2 electron followed the gradient poorly. In a few test crystals an s electron was worth about +3.6 mm/s of shift, and a p electron −0.4."]}, "run_times": {"this_property": ["r²SCAN single point with electric field gradients (8 atoms, 3,200 k-points): 16 s on 16 vCPUs (Intel Xeon).", "r²SCAN single point with electric field gradients (8 atoms, 1,350 k-points): 13 s on 4 vCPUs (AMD EPYC).", "r²SCAN single point (8 atoms, 722 k-points): 40 s on 4 vCPUs (Intel Xeon).", "Together these used 7.8 vCPU-minutes."]}}